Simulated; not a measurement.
{"property": "hyperfine couplings of a paramagnetic defect, as ESR and ENDOR would see them", "host": "monoclinic HfO₂", "formula": "HfO2", "defect": "Sc on a site of Hf next to a vacancy of O", "symbol": "Sc_Hf–v_O", "charge": 2, "spin_S": "1/2", "lies_on": "site 2 of O's 2 kinds (3 Hf at a mean 2.08 Å in the crystal)", "method": "Every coupling is calculated by DFT, and not measured, in the plane-wave PAW program VASP 6.6.1 (a patched build), with the tensors as in Szász, Hornos, Marsman and Gali (Phys. Rev. B 88, 075202). Each is under its method's name: the screened hybrid HSE06; DD-PBE0, an unscreened hybrid with a share of 1/ε∞ = 0.22 of exact exchange (with ε∞ from r²SCAN in our DFT code); the meta-GGA r²SCAN; or the GGA PBEsol. With less exact exchange a trapped carrier tends to spread further. The cell has 144 sites, on r²SCAN's lattice from our DFT code, with the Γ point alone, a cutoff of 400 eV and the PAW files Hf_sv, O and Sc_sv. The starting structure and the spin came from an earlier search over sites, shapes and spins, in r²SCAN and HSE06 in our DFT code. HSE06 relaxed it at that spin, aiming at forces under 0.05 eV/Å. Each method was then made self-consistent at that one structure and spin, from HSE06's orbitals. The contact term includes VASP's perturbative term for the core's polarisation at O and Sc, which VASP finds with a GGA's potential in every method. It leaves out the frozen core's polarisation at Hf. No quadrupole coupling is given for Hf, as the field gradient there depends too much on the PAW file or on spin–orbit coupling. The calculation is scalar-relativistic, with no spin–orbit coupling, and so has no g shift and no orbital term. It has no vibrations either. Nuclear spins, moments and abundances are from EasySpin's table, after Stone (IAEA INDC(NDS)-0658 and 0650).", "lab_check": "For nuclei other than transition-metal guests' own, the method passed its check against 73 measured couplings of 45 centres: HSE06's median error in a coupling's size was 7%, with 65 within 30%. DD-PBE0's was 7%, r²SCAN's 10% and PBEsol's 19%. HSE06's median error in 16 measured quadrupole couplings' sizes was 8%, and 58 of 71 centres had the point group of their source's model. Signs weren't checked, and many of the measured values were read from abstracts or from others' tables. Another 8 measured centres have no finished calculation.", "known_error": "In tests in HSE06 on a few centres, the largest coupling of the atom with the most spin changed by up to 7% in a cell twice as large (5 centres, in SiC, AlN, Si₃N₄ and HfO₂), by up to 3% with a higher cutoff and finer grids (9 centres), and by under 1% when relaxed further (10). In the first two of those tests, weaker couplings changed by up to 11% and 6%. All of those were at the Γ point. For five more centres in smaller cells of InGaZnO₄, In₂O₃ and ZnO, three of them at a mean-value point, the higher cutoff and finer grids changed none by over 4%. In narrower gaps the spin reaches further, and the errors are larger: for Se⁺ in Si, in PBEsol, 512 sites on a mesh changed the nearest Si's coupling by about 20%, and a weaker one by over a factor of two. Each PAW file was tested on a few small radicals or free ions, against all-electron X2C in PySCF in the same functional, with the coupling's operator by our own code. Each isotope below has VASP's error in a for the worst test with s-like spin, and for the worst with pure p or d spin, whose a comes from polarisation alone, where there was such a test. Those errors are percentages of the all-electron HSE06 value, and a positive one lies on the side away from zero. With p or d spin, much of r²SCAN's and PBEsol's difference from HSE06 in a is this error in the core's treatment, so b and the atoms' spins compare the functionals more fairly. The field gradients weren't tested in that way. Quadrupole couplings of B, Zn, Ga, Ge and In may be somewhat off. Searching 61 defects again, with three times the random moves, found a lower state at 7 of their 183 stable charges (4%).", "definitions": "Couplings are for H = S·A·I, with the state's whole spin S, and include the sign of the isotope's magnetic moment. The isotropic part a is the contact term. The axial part b is half of the dipolar principal value of largest size, so an axial tensor has a + 2b along its axis and a − b across it. At g = 2, 28.0 MHz splits a line by 1 mT. Vzz is the electric field gradient's principal value of largest size, and η is |Vxx − Vyy|/|Vzz|. In the methods other than HSE06, b and Vzz are from the principal values whose axes lie nearest to HSE06's. An atom's spin is the net spin, in electrons, of all the space that is nearer to it than to any other atom, so a vacancy's is shared among its neighbours. The parts by angular momentum are those within its PAW sphere, which misses much of a diffuse orbital and can take in some of a neighbour's. Places are in Å from the defect's middle. They and the axes are in the Cartesian frame of the primitive cell below. A small v is a vacancy.", "structure_in_HSE06": {"in_words": "One Sc lies on a 7-fold site of Hf, with 6 O at 2.04 to 2.17 Å. A 3-fold site of O is empty, 2.30 Å from the Sc.", "atoms_as_element_x_y_z_spin": ["Sc -1.01 0.54 -0.14 -0.01", "O -2.36 1.69 0.88 0.00", "O -1.42 -0.94 -1.55 0.00", "O 0.10 1.20 1.51 0.11", "O 2.94 -0.96 0.93 0.00", "O -1.86 1.63 -1.77 0.00", "O -1.82 -1.02 1.08 0.00", "O 0.63 1.74 -0.91 0.77", "Hf 2.30 -2.22 -0.67 0.00", "Hf 1.77 0.22 2.16 0.00", "O 1.37 -1.26 -2.26 0.00", "O 0.44 -3.02 -0.75 0.00", "O 0.56 -1.32 2.70 0.00", "O 2.83 1.68 0.87 0.00"]}, "spin_on_all_atoms_by_element": {"HSE06": {"Hf": -0.02, "O": 1.03, "Sc": -0.01}, "DD-PBE0": {"Hf": -0.02, "O": 1.03, "Sc": -0.01}, "r²SCAN": {"Hf": -0.03, "O": 1.04, "Sc": -0.01}, "PBEsol": {"Hf": -0.02, "O": 1.03, "Sc": -0.01}}, "isotopes": {"⁴⁵Sc": {"I": "7/2", "γ/2π_MHz/T": 10.359, "Q_barn": -0.22, "natural_abundance_percent": 100.0, "tests_on_radicals": {"with pure d spin": {"all_electron_a_in_HSE06_MHz": -230, "VASP's_error_percent": {"HSE06": 3, "r²SCAN": -24, "PBEsol": 4}}, "with s-like spin": {"all_electron_a_in_HSE06_MHz": 1569, "VASP's_error_percent": {"HSE06": -4, "r²SCAN": 1, "PBEsol": -4}}, "VASP's_error_in_b_in_HSE06_percent": 13}}, "¹⁷O": {"I": "5/2", "γ/2π_MHz/T": -5.774, "Q_barn": -0.0256, "natural_abundance_percent": 0.038, "tests_on_radicals": {"with s-like spin": {"all_electron_a_in_HSE06_MHz": -275, "VASP's_error_percent": {"HSE06": 3, "r²SCAN": 15, "PBEsol": 6}}, "with pure p spin": {"all_electron_a_in_HSE06_MHz": -58.8, "VASP's_error_percent": {"HSE06": 5, "r²SCAN": 69, "PBEsol": 19}}, "VASP's_error_in_b_in_HSE06_percent": 2}}, "¹⁷⁷Hf": {"I": "7/2", "γ/2π_MHz/T": 1.728, "Q_barn": 3.37, "natural_abundance_percent": 18.6, "tests_on_radicals": {"with pure d spin": "none", "with s-like spin": {"all_electron_a_in_HSE06_MHz": 511, "VASP's_error_percent": {"HSE06": 10, "r²SCAN": 10, "PBEsol": 12}}, "VASP's_error_in_b_in_HSE06_percent": -7}}}, "about_the_shells": "No symmetry was imposed on the runs. The approximate point group has those of the crystal's operations that keep the nearby atoms within 0.07 Å (0.2 Å in a flexible network, if its bonds match), and the main spins and their couplings within 15%, in HSE06 or on a mesh if one was run. Spins and tensors are averaged over it, since the supercell and its k-point often have less symmetry than the defect. Where they split like nuclei by more than that, the group found is too low. A shell is the nuclei of one element that lie about as far from the defect's middle and whose principal values match within about 5% of the largest, by symmetry or by chance. Its values are their mean, and its place, neighbours and axis are those of one of them. Only the defect's own atoms, those with the most spin and the most strongly coupled are given, and none that lies nearly as close to the defect's image in the next cell. The values are for one frozen structure, whose spin can be gathered on fewer atoms than ESR finds. A real centre that hops or tunnels between like distortions shows their average, and one on another of the host's sites may differ.", "approximate_point_group": "C1", "shells": [{"nucleus": "⁴⁵Sc", "count": 1, "role": "the defect's own", "place_Å": "-1.01 0.54 -0.14", "from_the_nearest_atom_with_the_most_spin_Å": 2.17, "neighbours": "6 O at 2.04 to 2.17 Å", "spin_on_each_atom": {"HSE06": -0.009, "DD-PBE0": -0.009, "r²SCAN": -0.011, "PBEsol": -0.008}, "spin_in_its_sphere_in_HSE06": {"s": -0.001, "p": -0.001, "d": -0.009}, "isotropic_a_MHz": {"HSE06": -12.5, "DD-PBE0": -12.3, "r²SCAN": -14.3, "PBEsol": -9.41}, "core's_part_of_a_in_HSE06_MHz": 1.29, "axial_b_MHz": {"HSE06": 1.72, "DD-PBE0": 1.68, "r²SCAN": 1.5, "PBEsol": 1.21}, "principal_values_in_HSE06_MHz": [-14.7, -13.7, -9.05], "axis_of_b_in_HSE06": "0.46 0.83 -0.33", "quadrupole_coupling_eQVzz/h_MHz": {"HSE06": -31.2, "DD-PBE0": -31.2, "r²SCAN": -31.5, "PBEsol": -30.7}, "η_in_HSE06": 0.89}, {"nucleus": "¹⁷O", "count": 1, "role": "the one with the most spin in HSE06", "place_Å": "0.63 1.74 -0.91", "neighbours": "1 Sc at 2.17 Å and 2 Hf at 2.19 to 2.31 Å", "spin_on_each_atom": {"HSE06": 0.772, "DD-PBE0": 0.755, "r²SCAN": 0.669, "PBEsol": 0.525}, "spin_in_its_sphere_in_HSE06": {"s": 0.011, "p": 0.631}, "isotropic_a_MHz": {"HSE06": -45.2, "DD-PBE0": -42.1, "r²SCAN": -81.3, "PBEsol": -20.2}, "core's_part_of_a_in_HSE06_MHz": 100, "axial_b_MHz": {"HSE06": -117, "DD-PBE0": -114, "r²SCAN": -102, "PBEsol": -78.3}, "principal_values_in_HSE06_MHz": [-279, 72.3, 70.7], "axis_of_b_in_HSE06": "-0.33 0.33 0.88", "quadrupole_coupling_eQVzz/h_MHz": {"HSE06": -13.2, "DD-PBE0": -12.9, "r²SCAN": -11.1, "PBEsol": -7.97}, "η_in_HSE06": 0.14}, {"nucleus": "¹⁷O", "count": 1, "place_Å": "0.10 1.20 1.51", "from_the_nearest_atom_with_the_most_spin_Å": 2.53, "neighbours": "2 Hf at 2.04 to 2.16 Å and 1 Sc at 2.10 Å", "spin_on_each_atom": {"HSE06": 0.107, "DD-PBE0": 0.114, "r²SCAN": 0.138, "PBEsol": 0.155}, "spin_in_its_sphere_in_HSE06": {"s": 0.003, "p": 0.095}, "isotropic_a_MHz": {"HSE06": -20.9, "DD-PBE0": -20.2, "r²SCAN": -27.6, "PBEsol": -14.7}, "core's_part_of_a_in_HSE06_MHz": 15.5, "axial_b_MHz": {"HSE06": -18.3, "DD-PBE0": -19.3, "r²SCAN": -22.8, "PBEsol": -24.0}, "principal_values_in_HSE06_MHz": [-57.5, -2.91, -2.28], "axis_of_b_in_HSE06": "-0.30 -0.51 0.80", "quadrupole_coupling_eQVzz/h_MHz": {"HSE06": 1.83, "DD-PBE0": 1.86, "r²SCAN": 1.98, "PBEsol": 1.94}, "η_in_HSE06": 0.13}, {"nucleus": "¹⁷O", "count": 1, "place_Å": "0.90 1.23 -3.40", "from_the_nearest_atom_with_the_most_spin_Å": 2.56, "neighbours": "3 Hf at 2.04 to 2.19 Å", "spin_on_each_atom": {"HSE06": 0.098, "DD-PBE0": 0.103, "r²SCAN": 0.118, "PBEsol": 0.129}, "spin_in_its_sphere_in_HSE06": {"s": 0.003, "p": 0.088}, "isotropic_a_MHz": {"HSE06": -19.7, "DD-PBE0": -18.9, "r²SCAN": -24.1, "PBEsol": -12.1}, "core's_part_of_a_in_HSE06_MHz": 14.3, "axial_b_MHz": {"HSE06": -16.9, "DD-PBE0": -17.5, "r²SCAN": -19.7, "PBEsol": -20.1}, "principal_values_in_HSE06_MHz": [-53.5, -3.09, -2.53], "axis_of_b_in_HSE06": "-0.12 -0.08 0.99", "quadrupole_coupling_eQVzz/h_MHz": {"HSE06": -1.98, "DD-PBE0": -2.04, "r²SCAN": -2.15, "PBEsol": -2.16}, "η_in_HSE06": 0.83}, {"nucleus": "¹⁷⁷Hf", "count": 1, "place_Å": "-0.33 2.73 -2.77", "from_the_nearest_atom_with_the_most_spin_Å": 2.31, "neighbours": "7 O at 2.04 to 2.31 Å", "spin_on_each_atom": {"HSE06": -0.01, "DD-PBE0": -0.009, "r²SCAN": -0.009, "PBEsol": -0.006}, "spin_in_its_sphere_in_HSE06": {"d": -0.009}, "isotropic_a_MHz": {"HSE06": -15.4, "DD-PBE0": -15.2, "r²SCAN": -15.0, "PBEsol": -12.1}, "axial_b_MHz": {"HSE06": -0.47, "DD-PBE0": -0.48, "r²SCAN": -0.48, "PBEsol": -0.42}, "principal_values_in_HSE06_MHz": [-16.3, -15.4, -14.5]}, {"nucleus": "¹⁷⁷Hf", "count": 1, "place_Å": "2.26 3.16 -0.56", "from_the_nearest_atom_with_the_most_spin_Å": 2.19, "neighbours": "7 O at 2.03 to 2.23 Å", "spin_on_each_atom": {"HSE06": -0.009, "DD-PBE0": -0.009, "r²SCAN": -0.009, "PBEsol": -0.007}, "spin_in_its_sphere_in_HSE06": {"d": -0.009}, "isotropic_a_MHz": {"HSE06": -12.5, "DD-PBE0": -12.1, "r²SCAN": -12.3, "PBEsol": -9.16}, "axial_b_MHz": {"HSE06": -0.36, "DD-PBE0": -0.33, "r²SCAN": -0.25, "PBEsol": -0.12}, "principal_values_in_HSE06_MHz": [-13.3, -12.5, -11.8]}, {"nucleus": "¹⁷⁷Hf", "count": 1, "place_Å": "0.14 0.52 -5.33", "from_the_nearest_atom_with_the_most_spin_Å": 4.61, "neighbours": "7 O at 2.04 to 2.26 Å", "spin_on_each_atom": {"HSE06": 0.002, "DD-PBE0": 0.002, "r²SCAN": 0.002, "PBEsol": 0.002}, "spin_in_its_sphere_in_HSE06": {"p": 0.001, "d": 0.001}, "isotropic_a_MHz": {"HSE06": 3.06, "DD-PBE0": 3.14, "r²SCAN": 2.96, "PBEsol": 1.93}, "axial_b_MHz": {"HSE06": 1.2, "DD-PBE0": 1.25, "r²SCAN": 1.32, "PBEsol": 1.32}, "principal_values_in_HSE06_MHz": [5.46, 1.88, 1.84], "axis_of_b_in_HSE06": "0.39 0.38 0.84"}, {"nucleus": "¹⁷⁷Hf", "count": 1, "place_Å": "1.77 0.22 2.16", "from_the_nearest_atom_with_the_most_spin_Å": 3.61, "neighbours": "6 O at 2.02 to 2.22 Å", "spin_on_each_atom": {"HSE06": -0.001, "DD-PBE0": -0.001, "r²SCAN": -0.001, "PBEsol": -0.001}, "spin_in_its_sphere_in_HSE06": {"d": -0.001}, "isotropic_a_MHz": {"HSE06": -2.94, "DD-PBE0": -3.08, "r²SCAN": -4.75, "PBEsol": -5.15}, "axial_b_MHz": {"HSE06": 0.22, "DD-PBE0": 0.23, "r²SCAN": 0.23, "PBEsol": 0.2}, "principal_values_in_HSE06_MHz": [-3.19, -3.13, -2.5], "axis_of_b_in_HSE06": "0.78 -0.33 -0.53"}], "agreement_between_methods": {"about": "Each is against HSE06. The overlap is 1 − Σ|s − s′|/Σ(|s| + |s′|) over all atoms, and is 1 where their spins are the same. The counts and the mean are over the shells above that have a principal value of 5 MHz or more in HSE06, and the mean is of the changes' sizes, in the principal value whose axis lies nearest to that of HSE06's largest. DD-PBE0 has nearly HSE06's share of exact exchange in this host, so their agreement is little test.", "DD-PBE0": {"overlap_of_the_atoms'_spins": 0.98, "shells_with_the_same_sign_of_a": "7 of 7", "same_strongest_shell": true, "mean_change_in_the_largest_principal_value_percent": 2}, "r²SCAN": {"overlap_of_the_atoms'_spins": 0.9, "shells_with_the_same_sign_of_a": "7 of 7", "same_strongest_shell": true, "mean_change_in_the_largest_principal_value_percent": 10}, "PBEsol": {"overlap_of_the_atoms'_spins": 0.76, "shells_with_the_same_sign_of_a": "7 of 7", "same_strongest_shell": true, "mean_change_in_the_largest_principal_value_percent": 20}}, "host_crystal": {"space_group": "P2_1/c", "primitive_cell_Å": ["5.1136 0.0000 -0.0068", "0.0000 5.1816 0.0000", "-0.8647 0.0000 5.2237"], "supercell_matrix": [[-1, 2, -1], [1, 2, 1], [2, -1, -1]], "nearest_image_Å": 12.4}, "run_times": ["a rough start in PBEsol or PBEsol+U, an HSE06 relaxation, and the couplings in HSE06 and then in the three other methods, in VASP (143 atoms): 7,402 s on 16 vCPUs (AMD EPYC)."]}